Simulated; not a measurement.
{"formula": "CdP2", "space_group": "P4_32_12", "property": "the electronic permittivity and Born charges in a chosen functional, on the same structure", "method": {"name": "the electrons' response, starting from the crystal as relaxed in r²SCAN", "program": "our DFT code", "settings": {"functional": "hse06"}, "run_in": "HSE06", "by_quantity": ["birefringence: HSE06, on the structure from r²SCAN, of the electrons alone, at long wavelengths; in size", "electronic permittivity: HSE06, on the structure from r²SCAN", "refractive index: HSE06, on the structure from r²SCAN, of the electrons alone, at long wavelengths"], "in_general": "Perturbation theory in the chosen functional, with no U, gives the electrons' response to a uniform field, with local fields and exchange and correlation. The structure and magnetic order stay the ground state's, so a difference between functionals is the electrons' alone. Against about 20 crystals' measurements, the mean permittivity in PBEsol was typically 10% high, in r²SCAN 4% high and in HSE06 2% off, more at narrow gaps. Our DFT code, or in a repeat VASP, gives the permittivity and the Born charges, and our own scripts impose the crystal's symmetry and the charges' sum rule, and take square roots for the indices."}, "caution": "Some of these results are doubtful; see the notes after them.", "values": {"electronic_permittivity_in_HSE06": 8.17, "refractive_index_in_HSE06": 2.858, "birefringence_in_HSE06": 0.096}, "structure": {"cell": {"a": 5.318, "c": 19.835}, "sites": [["Cd", "8b", 0.1264, 0.3478, 0.2016], ["P", "8b", 0.0202, 0.0231, 0.6261], ["P", "8b", 0.1925, 0.7147, 0.4348]], "relaxed_in": "r²SCAN", "starting_structure": "a calculated one from the Materials Project"}, "notes_on_the_results": {"notes": ["Our DFT code calculated the response to a field by perturbation theory in HSE06, on the structure from r²SCAN. The field's k-mesh was a little too coarse. So the response is corrected by two thirds of the change that r²SCAN shows from that mesh to a converged one, since HSE06's electronic permittivity changed by about that share in our tests. Uncorrected, its mean is 7.99.", "Electronic permittivity ε∞, with the ions held: 8.35 in the plane of a and b and 7.81 along c, with a mean of 8.17. Well below the gap and above the vibrations, the mean gives a refractive index of 2.858, and the birefringence is 0.096, with the lower index for a field along c.", "Born charges in e, as means over directions: Cd +1.83 (principal values +1.44, +1.83 and +2.23), P1 −0.99 (principal values −1.37, −1.26 and −0.33), P2 −0.85 (principal values −1.39, −1.05 and −0.10)."], "on_the_method": {"caveats": ["Our DFT code calculated the response to a field by perturbation theory in HSE06, on the structure from r²SCAN. The field's k-mesh was a little too coarse. So the response is corrected by two thirds of the change that r²SCAN shows from that mesh to a converged one, since HSE06's electronic permittivity changed by about that share in our tests."]}}, "run_times": {"this_calculation": ["Our DFT code, HSE06 single point (24 atoms, 16 k-points): 81 s on 16 vCPUs (AMD EPYC).", "Our DFT code, HSE06 DFPT permittivity and Born charges with their ground state (24 atoms, 16 k-points): 26 min on 32 vCPUs (Intel Xeon).", "Our DFT code, r²SCAN DFPT permittivity and Born charges with their ground state, 2 runs (24 atoms): 3.1 min (32 k-points, 400-point k-mesh for the field's response in a reduced basis) and 3.6 min (16 k-points) on 16 vCPUs.", "Together these used 16 vCPU-hours."]}}